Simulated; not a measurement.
{"formula": "Sc2Ir5InB2", "space_group": "P4/mbm", "property": "relaxed structure and formation energy", "method": {"name": "r²SCAN", "program": "our DFT code", "known_error": "On alloys and other crystals with few anions or none in our tests, it missed measured formation enthalpies by 0.05 eV per atom and volumes by 1.5% on average. Its competing phases and elements may have used any of our builds. Put on one zero, their energies agreed within 0.13 meV per atom in nine of ten, but about one magnetic run in fifty ended in another state."}, "notes": ["A learned potential took the relaxation's first steps, and DFT finished it. No distortion of lower symmetry was looked for, except any that an order of spins or orbitals brings, so the crystal may be unstable against one.", "The values with spin–orbit coupling rest on a further run, with no atom moved. All the others leave it out. In our tests on six compounds, our DFT code and VASP differed by 0.01 eV per atom on average in the coupling's effect on the formation energy.", "The hull is built from a list of measured and predicted phases of these elements, in the same method. Most of those were relaxed by a learned potential and then loosely by DFT, which in a few left the potential's cell as it was.", "In our tests the cohesive energies of 22 transition metals missed by 0.4 eV per atom on average, and a compound carries its elements' errors in proportion.", "The states at the Fermi level are averaged over about 0.1 eV.", "A label such as Ir1 counts that element's sites, in the structure's order.", "Our list of phases has no other structure of this formula, so none was compared."], "values": {"formation_energy_eV_per_atom": -0.814, "energy_above_hull_meV_per_atom": 0, "cohesive_energy_eV_per_atom": 6.66, "band_gap_eV": 0.0, "states_at_fermi_level_per_eV_per_atom": 0.14, "unenhanced_sommerfeld_coefficient_mJ_per_K2_per_mol_of_atoms": 0.34, "density_g_per_cm3": 14.04, "volume_Å3_per_atom": 14.04, "magnetic_order": "none", "formation_energy_with_spin_orbit_eV_per_atom": -0.794, "band_gap_with_spin_orbit_eV": 0.0, "states_at_fermi_level_with_spin_orbit_per_eV_per_atom": 0.15, "dimensions_of_bonding": 3, "is_polar": false, "nearest_neighbours_Å": {"Ir–B": 2.18, "Sc–B": 2.71, "Ir–In": 2.72}, "neighbours": {"Sc": "3 B (1 at 2.71 and 2 at 2.89 Å), 10 Ir (2 at 2.84, 4 at 2.90 and 4 at 2.97 Å) and 2 Sc at 3.10 Å", "Ir1": "4 B at 2.26 Å, 6 Ir (4 at 2.71 and 2 at 3.10 Å) and 4 Sc at 2.84 Å", "Ir2": "2 B at 2.18 Å (90° apart), 6 Ir (2 at 2.71 to 2.76 and 4 at 3.10 to 3.17 Å), 2 In at 2.72 Å and 4 Sc (2 at 2.90 and 2 at 2.97 Å)", "In": "8 Ir at 2.72 Å and 2 In at 3.10 Å", "B": "6 Ir (4 at 2.18 and 2 at 2.26 Å) and 3 Sc (1 at 2.71 and 2 at 2.89 Å)"}, "shortest_distances_of_other_pairs_Å": {"Sc–In": 3.51}, "lowest_mixture_of_other_formulas": [{"formula": "Sc2Ir5B3", "space_group": "P4/mbm", "share_of_atoms": 0.444, "formation_energy_eV_per_atom": -0.839, "structure_is_from": "our own calculations"}, {"formula": "Sc3Ir5B2", "space_group": "P4/mbm", "share_of_atoms": 0.222, "formation_energy_eV_per_atom": -0.961, "structure_is_from": "the Materials Project"}, {"formula": "Sc2Ir6B", "space_group": "Fm-3m", "share_of_atoms": 0.2, "formation_energy_eV_per_atom": -0.825, "structure_is_from": "OQMD"}, {"formula": "IrIn3", "space_group": "Pnma", "share_of_atoms": 0.133, "formation_energy_eV_per_atom": -0.269, "structure_is_from": "the Materials Project"}], "energy_above_that_mixture_meV_per_atom": -27}, "structure": {"cell": {"a": 9.522, "c": 3.098}, "sites": [["Sc", "4g", 0.1766, 0.6766, 0], ["Ir", "2c", 0, 0.5, 0.5], ["Ir", "8j", 0.0709, 0.2244, 0.5], ["In", "2a", 0, 0, 0], ["B", "4g", 0.3778, 0.8778, 0]], "relaxed_in": "r²SCAN", "before_relaxation": {"source": "a calculated one from the Alexandria database", "space_group": "P4/mbm", "cell": {"a": 9.571, "c": 3.136}, "sites": [["Sc", "4g", 0.1763, 0.6763, 0], ["Ir", "2c", 0, 0.5, 0.5], ["Ir", "8j", 0.071, 0.2243, 0.5], ["In", "2a", 0, 0, 0], ["B", "4g", 0.3781, 0.8781, 0]]}}, "notes_on_the_results": {"notes": ["The formation energy is relative to hcp Sc (ferromagnetic in r²SCAN, unlike the real metal; the moments lower that metal by about 40 meV per Sc atom), fcc Ir, tetragonal In and α-rhombohedral B.", "The relaxed crystal is itself among the listed phases, one from Alexandria.", "No lower state came from starting with parallel or opposed spins.", "It has no gap, as the valence and conduction bands overlap, by at least 0.29 eV.", "With spin–orbit coupling it has no gap, as the valence and conduction bands overlap by at least 0.14 eV. Without it there is none, as they overlap by at least 0.29 eV. The two overlaps come from different k-points, so a change in them needn't all be the coupling's."]}, "run_times": {"relaxation_and_ground_state": ["The learned potential PET-MAD, first guess at the structure, which DFT may not use (20 atoms): 12 s on 4 vCPUs (Intel Xeon).", "Our DFT code, r²SCAN single point, 6 runs (20 atoms): from 10 s (108 k-points, light settings) to 31 s (108 k-points, spin-polarised, light settings) on 4 vCPUs (AMD EPYC), summing to 2.0 min.", "Our DFT code, r²SCAN single point, 5 runs: from 13 s (20 atoms, 324 k-points) to 34 s (40 atoms, 56 k-points, spin-polarised, light settings) on 16 vCPUs, summing to 95 s.", "Our DFT code, r²SCAN relaxation, 2 runs (20 atoms): 15 s (324 k-points, 4 steps) and 16 s (144 k-points, 6 steps) on 16 vCPUs (AMD EPYC).", "Our DFT code, r²SCAN single point with band energies, 3 runs (20 atoms, 144 k-points): from 8 s (bands at 22 k-points) to 41 s (bands at 290 k-points) on 16 vCPUs (AMD EPYC), summing to 63 s.", "Our DFT code, r²SCAN single point with density of states (20 atoms, 90 k-points, 720-point k-mesh for the density of states): 14 s on 16 vCPUs (AMD EPYC).", "Our DFT code, r²SCAN+SOC single point with density of states (20 atoms, 90 k-points, 720-point k-mesh for the density of states): 5.7 min on 16 vCPUs (AMD EPYC).", "Our DFT code, r²SCAN+SOC single point with band energies (20 atoms, 90 k-points, bands at 13 k-points): 22 s on 16 vCPUs (AMD EPYC).", "Together these used 2.7 vCPU-hours."]}}